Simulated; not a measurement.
{"formula": "Sr2Rh3PtGa4", "space_group": "P-4m2", "property": "optical response and colour of a metal", "method": {"name": "r²SCAN", "program": "dft", "known_error": "In our tests on 21 metals, its reflectance near 633 nm missed the measured one by 4 percentage points in the median, but by 19 to 28 in copper, TiN and AuAl₂, and in an earlier test by 38 in VN."}, "notes": ["The spectrum is that of independent particles, without local fields or spin–orbit coupling. The free electrons' damping isn't calculated, but taken as 0.1 eV. The transitions between bands are smeared by 0.1 eV, and their lifetimes, which would smooth peaks and dips, are left out.", "A reflectance is a flat surface's at normal incidence, and the colour is that of its mirror reflection in daylight. They and ε are means over polarisations. The film is free-standing and has that mean ε, and the sunlight is AM1.5G. The sphere is far smaller than the wavelength, and a value for a range is a mean over photon energy.", "The lowest plasmon is taken as the first energy at which ε₁ rises through zero with an ε₂ under 2, or under 5 if that zero is sharp. The strongest peak of energy loss can lie far higher. Over 8 eV ε₁ often grazes zero, so the plasmon can be many eV wide, and another zero could have counted. Its energy hasn't been tested against measurement."], "structure": {"cell": {"a": 4.313, "c": 10.248}, "sites": [["Sr", "2g", 0, 0.5, 0.246], ["Rh", "1a", 0, 0, 0], ["Rh", "2g", 0, 0.5, 0.6244], ["Pt", "1b", 0.5, 0.5, 0], ["Ga", "1c", 0.5, 0.5, 0.5], ["Ga", "1d", 0, 0, 0.5], ["Ga", "2g", 0, 0.5, 0.8721]], "relaxed_in": "r²SCAN", "starting_structure": "a calculated one from the Alexandria database"}, "values": {"unscreened_plasma_energy_of_free_electrons_eV": 3.8, "least_unscreened_plasma_energy_over_polarisations_eV": 2.86, "polarisation_of_plasmon_and_onset": "across c", "lowest_plasmon_eV": 12.73, "interband_onset_eV": null, "reflectance_percent": {"450 nm": 54, "550 nm": 59, "633 nm": 63, "650 nm": 63}, "permittivity_at_633_nm": {"ε1": -8.2, "ε2": 17}, "interband_ε2": {"0.5 eV": 65, "0.75 eV": 58, "1 eV": 44, "1.25 eV": 35, "1.5 eV": 26, "2 eV": 16, "3 eV": 9.5, "5 eV": 3.6}, "plasmonic_quality_−ε1/ε2_at_633_nm": 0.49, "colour_CIELAB": {"L*": 81, "a*": 3, "b*": 5, "C*": 6}, "sunlight_absorbed_by_an_opaque_piece_percent": 36, "daylight_through_a_10_nm_film_percent": 31, "width_of_hyperbolic_range_eV": 0.0, "absorption_of_a_small_sphere_in_water_um2_per_um3": {"400 to 700 nm": 21, "700 to 1350 nm": 4.7}, "mean_interband_ε2_from_800_to_2500_nm": 45}, "ground_state": {"method": "r²SCAN", "program": "dft", "energy_above_hull_meV_per_atom": 40, "magnetic_order": "none"}, "notes_on_the_results": {"notes": ["The free electrons' plasma energy is 3.80 eV (4.2 across c and 2.9 along c). The plasmon is given for light polarised across c, where the crystal conducts best. That polarisation's ε₁ first rises through zero at 5.32 eV, but with an ε₂ of 3.1 that is too damped to count as a plasmon. With such a loss a zero counts only if its width is under a fifth of its energy, and this one's width is 4.16 eV. The lowest zero that is sharp, or has little loss, is the plasmon at 12.73 eV.", "For light polarised across c, the ε₂ of the transitions between bands is already over 1 at 0.3 eV, the lowest energy that is looked at, so no onset is given. A clear window, in which it stays under 1 just above the plasmon, is looked for only where the plasmon lies under 5 eV.", "At 633 nm, depending on the polarisation, it reflects 61% across c and 65% along c, a contrast of 4 points.", "Between 0.5 and 5 eV, a small sphere of it in water absorbs with its most prominent peak at 4.92 eV, where its cross-section for each volume is 88 μm² per μm³ and ε is −0.76 + 3.4i for the polarisation that absorbs most. The sphere's plasmon needs ε₁ near −3.5 and a small ε₂.", "From 4.17 eV to 4.85 eV, ε₁ is negative for one polarisation and positive for another, and that is the widest of several such stretches. But to count as hyperbolic it has to be larger in size than ε₂ in both, and no such range is 0.05 eV wide. Within that stretch it comes nearest at 4.64 eV, where ε is −1.5 + 3.9i across c and 0.68 + 5.0i along c."]}, "run_times": {"this_property": ["r²SCAN single point with independent-particle optics (10 atoms, 294 k-points, 147-point k-mesh for the optics, 160 bands, k·p interpolation between the k-points): 2.1 min on 4 vCPUs (AMD EPYC)."]}}